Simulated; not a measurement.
{"formula": "AlCl3", "space_group": "C2/m", "property": "relaxed structure and ground state", "method": {"name": "HSEsol", "program": "dft", "in_general": "The crystal is relaxed with density functional theory in a plane-wave PAW code, using HSEsol, a hybrid of PBEsol with a quarter of exact exchange at short range, with spin. DFT starts from a learned potential's guess (PET-MAD or PET-OMat) where that lies near the starting structure, and from the starting structure too where the guess goes far. A few collinear magnetic orders are tried wherever a moment survives, and the relaxation keeps the starting symmetry unless such an order lowers it. All this is at 0 K, for perfectly ordered crystals, without zero-point energy, spin–orbit coupling, a Hubbard U or long-range dispersion forces. Here r²SCAN relaxes each crystal first and searches its magnetic orders. HSEsol then relaxes it again on a coarser k-mesh, and its energy is corrected to the usual mesh by the change that r²SCAN shows between the two. In HSE06, where we tested it, that leaves an error of about 2 meV per atom in an insulator, and up to 20 in a metal. Where both functionals give a crystal no moments and a gap of over 0.15 eV, and r²SCAN shows that the coarser mesh displaces its structure, that is corrected in the same way.", "caveats": ["HSEsol keeps HSE06's screening length, which HSE06's authors chose partly by its agreement with 13 solids' measured band gaps, and this crystal may have been among them."]}, "values": {"volume_Å3_per_atom": 23.88, "density_g_per_cm3": 2.32, "formation_energy_eV_per_atom": -1.709, "band_gap_eV": 6.88, "least_direct_gap_eV": 6.91, "magnetic_order": "none"}, "structure": {"cell": {"a": 5.912, "b": 10.239, "c": 6.592, "beta": 106.73}, "sites": [["Al", "4g", 0, 0.1666, 0], ["Cl", "4i", 0.2069, 0, 0.2088], ["Cl", "8j", 0.2531, 0.1799, 0.7913]], "relaxed_in": "HSEsol", "starting_structure": "a measured one from the Crystallography Open Database", "before_relaxation": {"space_group": "C2/m", "cell": {"a": 5.914, "b": 10.234, "c": 6.148, "beta": 108.25}, "sites": [["Al", "4g", 0, 0.1662, 0], ["Cl", "4i", 0.2147, 0, 0.2263], ["Cl", "8j", 0.2482, 0.1787, 0.7752]]}}, "measured": ["Measured at an unlisted temperature: a = 5.914 Å, b = 10.234 Å, c = 6.148 Å and β = 108.25° (Zhurnal Neorganicheskoi Khimii 37, 266, 1992; COD 1535669). The relaxed volume is 8.1% larger. In the measured cell, the relaxed fractional coordinates put every atom within 0.11 Å of its measured place."], "notes_on_the_results": {"notes": ["Relaxed AlCl₃: space group C2/m, 8 atoms in the primitive cell, 23.88 Å³ per atom, 2.32 g/cm³", "Neighbours: Al has 6 Cl at 2.31 Å [AlCl₆ octahedron, angles 85 to 94°]. Cl1 has 2 Al at 2.31 Å (95° apart). Cl2 has 2 Al at 2.31 Å (95° apart). The shortest Al–Al distance is 3.41 Å.", "The strongest bonds, judged by their lengths, form layers, and the shortest contact between those is Cl–Cl at 4.09 Å.", "Formation energy: −1.709 eV per atom, from fcc Al (space group Fm-3m) and Cl₂ molecules.", "Magnetism: no moments.", "r²SCAN had relaxed the crystal to 23.37 Å³ per atom.", "Band gap (HSEsol): 6.88 eV, indirect, from the zone-boundary point k = (0, 1, 0) to the zone-boundary point k = (0.5, 0.5, −0.5). The least direct gap is 6.91 eV, at the zone-boundary point k = (0, 1, 0). On this structure r²SCAN's gap is 6.17 eV, and its least direct gap is 6.20 eV. Here k is in the reciprocal axes of the conventional cell."]}, "run_times": {"this_calculation": ["r²SCAN single point, 3 runs (8 atoms): from 3 s (3×3×3 k-mesh) to 6 s (192 k-points) on 4 vCPUs (AMD EPYC), summing to 14 s.", "r²SCAN relaxation (8 atoms, 60 k-points, 8 steps): 8 s on 4 vCPUs (AMD EPYC).", "r²SCAN relaxation (8 atoms, 192 k-points, 2 steps): 7 s on 16 vCPUs (AMD EPYC).", "HSEsol relaxation (8 atoms, 3×3×3 k-mesh, 7 steps): 73 s on 16 vCPUs (AMD EPYC).", "r²SCAN single point with band energies, 3 runs (8 atoms, 48 k-points): from 3 s (bands at 17 k-points) to 6 s (bands at 118 k-points) on 4 vCPUs (AMD EPYC), summing to 13 s.", "HSEsol single point with band energies (8 atoms, 30 k-points, bands at 6 k-points): 43 s on 16 vCPUs (Intel Xeon).", "Together these used 35 vCPU-minutes."]}}